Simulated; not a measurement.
{"formula": "ErPdSn", "space_group": "P-62m", "property": "relaxed structure and formation energy", "method": {"name": "r²SCAN", "program": "our DFT code", "known_error": "On compounds of trivalent lanthanides with 4f in the core in our tests, it missed measured volumes by 1.5% and five formation enthalpies by 0.1 eV per atom on average. Its competing phases and elements may have used one too. Put on one zero, their energies agreed within 0.13 meV per atom in nine of ten, but about one magnetic run in fifty ended in another state."}, "notes": ["A learned potential took the relaxation's first steps, and DFT finished it. No distortion of lower symmetry was looked for, except any that an order of spins or orbitals brings, so the crystal may be unstable against one.", "The values with spin–orbit coupling rest on a further run, with no atom moved. All the others leave it out. The coupling's change in the states at the Fermi level is from a coarse mesh of k-points, which in our tests left it up to 0.06 per eV per atom off.", "The hull is built from a list of measured and predicted phases of these elements, in the same method. Most of those were relaxed by a learned potential and then loosely by DFT, which in a few left the potential's cell as it was.", "The states at the Fermi level are averaged over about 0.1 eV.", "A label such as Pd1 counts that element's sites, in the structure's order.", "Er is calculated as trivalent, with its 4f electrons held in the core, so their moment and levels are left out. Its PAW file is pslibrary's, regenerated with an added f projector that was set by agreement with VASP.", "Holding 4f in the core leaves false steps in formation energy from one lanthanide to the next. The energy above the hull mostly cancels these steps. r²SCAN puts grey tin, the reference for Sn, about 0.1 eV per atom too far below white tin, the metal (against the real difference in Mehl et al., arXiv:2010.07168). So a metal's formation energy can be about 0.1 eV too high for each Sn atom, as our fit to measured intermetallics also finds, with a wide scatter. That changes its energy above the hull only where elemental Sn is a competing phase. A frozen 4f shell overstates the lanthanides' contraction. In our r²SCAN tests against measured cells, insulators' volumes were typically 2% too large with Pr or Nd and 1 to 2% too small with Dy to Tm, against 0.5% too large with Y, La or Lu.", "Its values with spin–orbit coupling are our DFT code's without it, plus the changes that VASP finds in r²SCAN, since our DFT code can't add it with our PAW files that hold 4f electrons in the core."], "values": {"formation_energy_eV_per_atom": -0.987, "energy_above_hull_meV_per_atom": 0, "band_gap_eV": 0.0, "states_at_fermi_level_per_eV_per_atom": 0.33, "unenhanced_sommerfeld_coefficient_mJ_per_K2_per_mol_of_atoms": 0.77, "density_g_per_cm3": 10.25, "volume_Å3_per_atom": 21.18, "magnetic_order_without_4f_moments": "none", "formation_energy_with_spin_orbit_eV_per_atom": -0.981, "band_gap_with_spin_orbit_eV": 0.0, "states_at_fermi_level_with_spin_orbit_per_eV_per_atom": 0.33, "dimensions_of_bonding": 3, "is_polar": false, "nearest_neighbours_Å": {"Pd–Sn": 2.77, "Er–Pd": 3.01}, "neighbours": {"Er": "5 Pd (4 at 3.01 and 1 at 3.03 Å) and 6 Sn (2 at 3.18 and 4 at 3.31 Å)", "Pd1": "6 Sn at 2.77 Å and 3 Er at 3.03 Å", "Pd2": "3 Sn at 2.80 Å and 6 Er at 3.01 Å", "Sn": "4 Pd (2 at 2.77 and 2 at 2.80 Å), 6 Er (2 at 3.18 and 4 at 3.31 Å) and 2 Sn at 3.34 Å"}, "shortest_distances_of_other_pairs_Å": {"Er–Er": 3.91, "Pd–Pd": 3.97}, "lowest_mixture_of_other_formulas": [{"formula": "ErPd2Sn", "space_group": "Fm-3m", "share_of_atoms": 0.533, "formation_energy_eV_per_atom": -0.926, "structure_is_from": "the Materials Project"}, {"formula": "Er3PdSn3", "space_group": "C2/m", "share_of_atoms": 0.467, "formation_energy_eV_per_atom": -0.859, "structure_is_from": "Alexandria"}], "energy_above_that_mixture_meV_per_atom": -92}, "structure": {"cell": {"a": 7.45, "c": 3.966}, "sites": [["Er", "3f", 0.4067, 0, 0], ["Pd", "1a", 0, 0, 0], ["Pd", "2d", "1/3", "2/3", 0.5], ["Sn", "3g", 0.7411, 0, 0.5]], "relaxed_in": "r²SCAN", "before_relaxation": {"source": "a calculated one from the Materials Project", "space_group": "P-62m", "cell": {"a": 7.489, "c": 3.934}, "sites": [["Er", "3f", 0.405, 0, 0], ["Pd", "1a", 0, 0, 0], ["Pd", "2d", "1/3", "2/3", 0.5], ["Sn", "3g", 0.7393, 0, 0.5]]}}, "notes_on_the_results": {"notes": ["The formation energy is relative to hcp Er (taken without spin, though weak 5d moments would lower it by about 20 meV per atom), fcc Pd (ferromagnetic in r²SCAN, unlike the real metal; the moments lower it by about 10 meV per atom) and grey Sn.", "Another structure of this formula, one from the Materials Project in space group Pnma, lies 14 meV per atom above the crystal.", "The relaxed crystal is itself among the listed phases, one from the Materials Project, and the Materials Project or the COD lists a sample in its space group.", "No lower state came from starting with parallel or opposed spins."]}, "run_times": {"relaxation_and_ground_state": ["The learned potential PET-OMat, first guess at the structure, which DFT may not use (9 atoms): 8 s on 4 vCPUs (Intel Xeon).", "Our DFT code, r²SCAN single point, 11 runs: from 12 s (9 atoms, 225 k-points, light settings) to 40 s (18 atoms, 5×5×5 k-mesh, spin-polarised, light settings) on 4 vCPUs (AMD EPYC), summing to 4.1 min.", "Our DFT code, r²SCAN single point, 3 runs (18 atoms, spin-polarised, light settings): from 25 s (5×5×5 k-mesh) to 39 s (162 k-points) on 16 vCPUs (AMD EPYC), summing to 1.7 min.", "Our DFT code, r²SCAN relaxation (9 atoms, 250 k-points, 4 steps): 28 s on 4 vCPUs (AMD EPYC).", "Our DFT code, r²SCAN relaxation (9 atoms, 637 k-points, 6 steps): 24 s on 16 vCPUs (AMD EPYC).", "Our DFT code, r²SCAN single point with band energies (9 atoms, 270 k-points, bands at 128 k-points): 15 s on 16 vCPUs (AMD EPYC)."]}}